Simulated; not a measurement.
{"formula": "Rh2Pd3Pt2", "space_group": "C2/m", "property": "plasma frequency and Fermi velocity", "method": {"name": "r²SCAN", "program": "The DFT code and BoltzTraP2 26.3.1", "known_error": "In our tests on 28 metals, its plasma frequencies missed the measured ones by 13% in the median and were mostly too high, most of all in the magnets Fe and FeSn, at 1.7 and 2.6 times the measured."}, "notes": ["BoltzTraP2 interpolated the bands from 12110 irreducible k-points. The sums over the Fermi surface are at 300 K, without spin–orbit coupling. The plasma frequency is Drude's, unscreened. All electrons are taken to have one mean free path λ, which isn't calculated. Correlations that make electrons heavier are left out.", "These are the figures of the magnetic order that is given, and can change much with that order.", "The remaining notes are on the crystal's structure and ground state.", "The magnetic orders were compared without spin–orbit coupling, which is strong on Rh, and can change which is lowest.", "r²SCAN can give a metal moments that are too large, or that the real one lacks, and can choose the wrong order."], "values": {"plasma_frequency_eV": 5.24, "rms_fermi_velocity_1e5_m_per_s": 3.89, "resistivity_times_mean_free_path_1e-16_ohm_m2": 8.58, "lowest_plasma_frequency_eV": 4.82, "highest_plasma_frequency_eV": 5.56, "resistivity_times_mean_free_path_along_best_axis_1e-16_ohm_m2": 7.55, "resistivity_times_mean_free_path_along_worst_axis_1e-16_ohm_m2": 9.86, "spin_polarisation_of_current_percent": 15}, "structure": {"cell": {"a": 8.71, "b": 3.894, "c": 6.188, "beta": 98.33}, "sites": [["Rh", "4i", 0.4273, 0, 0.2919], ["Pd", "2a", 0, 0, 0], ["Pd", "4i", 0.2861, 0, 0.8569], ["Pt", "4i", 0.1408, 0, 0.4256]], "relaxed_in": "r²SCAN", "starting_structure": "a calculated one from the Alexandria database"}, "ground_state": {"method": "r²SCAN", "program": "dft", "energy_above_hull_meV_per_atom": 36, "magnetic_order": "ferromagnetic"}, "notes_on_the_results": {"notes": ["The plasma frequency is 5.56 eV along b, 5.32 normal to the ab plane and 4.82 along a, with a root mean square of 5.24.", "The resistivity times λ is 7.55 × 10⁻¹⁶ Ω m² along b, 8.63 at 3° from the normal to the ab plane and 9.86 at 3° from a, with a harmonic mean of 8.58.", "The mean plasma frequency is 3.97 eV for the majority spin and 3.42 eV for the minority spin, which add in squares. In these sums the two spins have 0.49 and 0.54 states per eV and atom, with root-mean-square velocities of 4.28 and 3.50 × 10⁵ m/s. With one relaxation time, the current's spin polarisation is 15%, in favour of the majority spin."]}, "run_times": {"this_property": ["r²SCAN single point with band energies, 41 runs (7 atoms, 864 k-points, spin-polarised): from 23 s (bands at 286 k-points) to 37 s (bands at 524 k-points) on 16 vCPUs (AMD EPYC), summing to 19 min.", "BoltzTraP2, band interpolation and Boltzmann transport, 3 runs (7 atoms): from 23 s (18 bands, 216 irreducible k-points) to 39 s (18 bands, 1,513 irreducible k-points) on 4 vCPUs (AMD EPYC), summing to 87 s.", "BoltzTraP2, band interpolation and Boltzmann transport, 2 runs (7 atoms): 68 s (17 bands, 4,193 irreducible k-points) and 7.8 min (18 bands, 12,110 irreducible k-points) on 32 vCPUs.", "Together these used 9.9 vCPU-hours."]}}